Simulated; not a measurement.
{"formula": "SrCuGa2", "space_group": "Cmcm", "property": "Bader charges", "method": {"name": "r²SCAN, with Bader's analysis of the density", "program": "our DFT code", "known_error": "In our tests on over 100 crystals, our DFT code's and VASP's mean charges of an element differed by 0.01 e in the median, and by about 0.3 e at most, in perchlorates, where our DFT code's match a calculation with all the electrons."}, "notes": ["A Bader charge is not an oxidation state: in a salt it's usually smaller, and in an alloy it also counts how the atoms share the space.", "Our own script averages the atoms' charges, and gives any maximum of the density on a bond between two like atoms of a non-metal or metalloid to those atoms.", "Electrons between the atoms, as in an electride, count as an atom's unless the density has a maximum there."], "structure": {"cell": {"a": 4.081, "b": 11.564, "c": 7.079}, "sites": [["Sr", "4c", 0, 0.0492, 0.25], ["Cu", "4c", 0, 0.7724, 0.25], ["Ga", "8f", 0, 0.3272, 0.0621]], "relaxed_in": "r²SCAN", "starting_structure": "a calculated one from the Alexandria database"}, "values": {"mean_charges_e": {"Sr": 1.34, "Cu": -0.56, "Ga": -0.39}, "mean_basin_volumes_Å3": {"Sr": 20.2, "Cu": 17.2, "Ga": 23.1}}, "ground_state": {"method": "r²SCAN", "program": "our DFT code", "energy_above_hull_meV_per_atom": 47, "magnetic_order": "none"}, "run_times": {"this_property": ["Our DFT code, r²SCAN single point with Bader charges (8 atoms, 540 k-points): 36 s on 4 vCPUs (AMD EPYC)."]}}